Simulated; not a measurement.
{"material": "amorphous Si₈Se₇₈Te₁₄", "family": "infrared chalcogenide glasses", "design": {"base": "Se", "second": "Si", "second_percent": 8, "third": "Te", "third_percent": 14, "fourth": null, "fourth_percent": 0}, "nominal_atomic_percent": {"Se": 78.0, "Si": 8.0, "Te": 14.0}, "method": "One cell of this glass, which learned potentials quenched from the melt and DFT then relaxed. One cell's values scatter about the glass's. The melts were cooled under a load, which was chosen to bring six trial glasses near their measured densities. So fast a quench leaves more disorder than a real glass has, and the composition may really crystallise or unmix. VASP then calculated the cells in r²SCAN+rVV10 at one k-point, without spin. A learned potential proposes how the ions follow a strain or a field, and directions in which it slides are pinned. That can leave one cell's modulus a fifth too high. The moduli are Voigt's averages, an upper bound. Neighbours are counted within 0.4 Å of the sum of their covalent radii but not across four-membered rings, and their means are over the atoms. The mean bond length averages each kind of bond's median. The formation energy is from the elements' crystals and molecules, with no correction. The electrons' responses are plain r²SCAN's. The spectrum is of independent electrons on a finer mesh, with the empty bands raised by HSE06's shift. Tauc's line is fitted where α is 100,000 to 400,000 per cm. The index is at 1550 nm, from that spectrum alone. The index leaves out the defects' absorption, below the Tauc gap or under 0.25 eV in r²SCAN. A nearly gapless cell's index can be a fifth from the others'.", "check_against_measurements": {"summary": "Against measurements on chalcogenide films and glasses, this method's mean error, and its root-mean-square error in a change, were: density 3% low and 4% (32 cases, and 1 with no value); Young's modulus 14% low and 20% (32 cases); index 7% high and 11% (18 cases); dielectric constant κ 4% high and 24% (8 cases, and 2 with no value); Tauc gap 22% low and 29% (27 cases). Over amorphous materials of all sorts, they were 1% high and 2% for 50 bond lengths, and 1% high and 13% for 53 coordination numbers. Between like materials the Tauc gap did no better than predicting no change. There were too few cases to judge dielectric constant κ. No formation energy or thermal conductivity was compared.", "properties": {"density": {"bar": "met", "least_change_taken_as_resolved": "10%"}, "Young's modulus": {"bar": "missed, with an error in a change of 20%, against a bar of 13% and 44% for predicting no change", "least_change_taken_as_resolved": "22%"}, "refractive index": {"bar": "missed, with an error in a change of 11%, against a bar of 3.5% and 22% for predicting no change", "least_change_taken_as_resolved": "13%"}, "mean bond length": {"bar": "missed, with an error in a change of 2.7% among films, against a bar of 2% and 22% for predicting no change", "least_change_taken_as_resolved": "4%"}, "mean coordination number": {"bar": "missed, with an error in a change of 13% (15% among films), against a bar of 10% and 69% for predicting no change", "least_change_taken_as_resolved": "17%"}}, "failed": {"Tauc gap, between like materials": "an error in a change of 29%, against a bar of 9% and 24% for predicting no change"}}, "atoms_in_the_cell": {"Se": 78, "Si": 8, "Te": 14}, "density_g_per_cm3": 4.282, "mean_coordination": 2.16, "mean_bond_length_angstrom": 2.394, "formation_energy_ev_per_atom": -0.031, "static_dielectric_constant": 8.722, "refractive_index": 2.702, "tauc_gap_ev": 1.315, "electronic_dielectric_constant": 7.081, "hse06_gap_between_levels_at_gamma_ev": 1.526, "failures": ["It gave no elastic constants. They came out unstable, which this method's noise can cause."], "structure_from_the_learned_potential": {"cubic_cell_side_angstrom": 14.665, "positions_angstrom": {"Se": [[5.0, 8.567, 5.344], [13.912, 6.911, 13.866], [4.899, 9.688, 10.916], [2.5, 6.942, 7.26], [11.979, 14.408, 11.0], [11.752, 7.084, 10.795], [13.546, 2.416, 2.937], [3.712, 14.12, 5.885], [11.013, 4.97, 10.045], [10.27, 5.999, 1.613], [4.495, 4.907, 14.452], [7.573, 4.302, 9.562], [0.318, 1.158, 6.717], [2.007, 10.209, 8.976], [5.105, 3.264, 1.309], [2.453, 13.971, 9.367], [10.313, 12.905, 1.659], [3.022, 8.212, 13.994], [2.492, 12.29, 0.379], [13.226, 12.781, 8.027], [7.091, 13.753, 3.806], [7.374, 12.315, 7.357], [0.263, 10.417, 13.091], [0.948, 5.277, 2.216], [7.901, 6.606, 9.384], [5.303, 0.446, 12.444], [6.792, 7.8, 4.02], [5.614, 7.224, 8.919], [10.083, 1.069, 4.048], [1.531, 0.114, 2.95], [8.253, 10.026, 10.347], [0.314, 10.057, 7.324], [10.442, 9.737, 7.177], [4.978, 14.513, 1.468], [12.907, 3.84, 9.281], [10.38, 13.875, 5.605], [7.914, 2.701, 6.107], [9.884, 2.924, 7.352], [1.678, 11.567, 4.192], [8.147, 6.848, 0.715], [8.046, 0.659, 9.504], [11.385, 14.089, 8.778], [4.867, 2.288, 11.136], [10.92, 7.538, 3.213], [2.456, 2.205, 3.459], [13.925, 13.818, 6.079], [3.201, 2.601, 7.766], [11.685, 9.651, 0.405], [11.562, 7.547, 7.013], [6.278, 5.53, 3.763], [2.038, 5.206, 5.773], [3.341, 11.994, 8.353], [5.936, 11.882, 13.578], [6.541, 14.448, 7.905], [8.474, 11.611, 0.871], [12.591, 10.634, 3.977], [8.244, 1.009, 0.471], [4.131, 11.522, 12.027], [2.348, 1.374, 14.081], [9.115, 1.553, 13.031], [1.011, 6.631, 9.072], [8.55, 10.62, 4.455], [1.579, 9.536, 5.43], [11.71, 1.09, 2.336], [0.599, 9.033, 1.802], [13.899, 12.572, 1.415], [13.214, 4.687, 7.093], [5.825, 9.069, 7.481], [8.741, 9.447, 12.505], [3.757, 7.711, 11.865], [13.101, 1.033, 13.916], [12.431, 2.94, 12.566], [10.414, 10.555, 9.312], [10.524, 3.42, 13.744], [11.622, 6.848, 13.119], [1.517, 2.815, 9.575], [7.483, 2.996, 1.447], [5.272, 10.789, 2.409]], "Si": [[8.416, 12.738, 5.361], [2.38, 0.506, 7.428], [7.325, 11.686, 2.858], [2.74, 14.469, 1.033], [14.595, 10.951, 2.885], [13.892, 9.086, 14.644], [12.007, 11.378, 1.883], [4.722, 12.343, 0.806]], "Te": [[8.372, 6.829, 12.836], [6.41, 4.74, 6.221], [0.469, 0.249, 12.716], [6.251, 4.355, 11.838], [11.822, 3.03, 5.616], [2.241, 5.003, 10.601], [11.345, 12.274, 12.342], [7.456, 13.899, 11.517], [0.006, 6.041, 4.477], [13.408, 4.489, 1.287], [4.519, 1.718, 4.997], [9.939, 6.532, 5.434], [4.826, 7.267, 0.893], [13.082, 10.416, 11.324]]}}, "structure_relaxed_by_dft": {"cubic_cell_side_angstrom": 14.688, "positions_angstrom": {"Se": [[5.099, 8.68, 5.503], [13.891, 6.96, 14.175], [4.579, 9.062, 11.272], [2.549, 7.076, 7.5], [11.91, 14.502, 11.054], [11.906, 7.077, 10.942], [13.617, 2.005, 3.185], [3.734, 14.58, 5.848], [11.117, 4.974, 10.22], [10.244, 5.961, 1.663], [4.306, 4.376, 14.292], [7.641, 4.098, 9.581], [0.371, 1.517, 6.896], [2.02, 10.388, 8.882], [5.032, 3.023, 1.428], [2.603, 14.14, 9.343], [10.219, 13.001, 1.613], [2.868, 8.108, 14.573], [2.636, 12.136, 14.64], [13.37, 13.051, 8.102], [6.997, 13.754, 3.764], [7.367, 12.375, 7.339], [14.617, 10.572, 13.269], [0.947, 5.299, 2.557], [8.173, 6.356, 9.324], [5.576, 0.198, 12.278], [6.62, 7.842, 3.934], [5.927, 7.12, 8.929], [10.033, 1.148, 4.226], [1.692, 14.55, 2.458], [8.312, 9.923, 10.293], [0.29, 10.233, 7.276], [10.646, 9.868, 7.107], [5.183, 14.325, 1.055], [12.953, 3.804, 9.381], [10.343, 13.892, 5.581], [7.883, 2.819, 6.028], [9.826, 3.05, 7.342], [1.616, 11.764, 4.187], [8.216, 6.71, 0.528], [8.337, 0.6, 9.504], [11.383, 14.183, 8.799], [5.131, 1.934, 10.864], [10.615, 7.635, 3.238], [2.112, 2.11, 3.002], [14.077, 14.17, 6.206], [3.365, 2.858, 8.12], [11.495, 9.674, 0.55], [11.5, 7.586, 6.954], [5.973, 5.584, 3.784], [2.002, 5.274, 6.135], [3.428, 12.154, 8.323], [6.166, 11.549, 13.361], [6.728, 14.557, 7.926], [8.463, 11.603, 0.866], [12.487, 10.877, 4.055], [8.391, 1.087, 0.62], [4.679, 11.392, 11.526], [2.52, 1.209, 13.67], [9.278, 1.538, 13.205], [1.008, 6.884, 9.285], [8.484, 10.629, 4.434], [1.424, 9.659, 5.324], [11.549, 1.154, 2.422], [0.382, 9.161, 1.967], [13.782, 12.701, 1.411], [13.251, 4.768, 7.244], [6.214, 9.001, 7.564], [8.844, 9.179, 12.392], [2.573, 8.327, 12.203], [13.296, 0.987, 14.022], [12.644, 2.962, 12.777], [10.423, 10.59, 9.281], [10.682, 3.404, 13.892], [11.706, 6.774, 13.272], [1.719, 3.105, 9.892], [7.406, 3.048, 1.463], [5.298, 10.669, 2.203]], "Si": [[8.356, 12.767, 5.307], [2.466, 0.841, 7.502], [7.263, 11.675, 2.816], [2.95, 14.318, 0.578], [14.491, 11.162, 2.957], [13.708, 9.164, 0.134], [11.908, 11.491, 1.908], [4.851, 12.141, 0.483]], "Te": [[8.513, 6.554, 12.678], [6.313, 4.816, 6.214], [0.46, 0.139, 12.582], [6.238, 4.086, 11.836], [11.859, 3.152, 5.748], [2.316, 5.345, 10.879], [11.108, 12.387, 12.289], [7.82, 13.761, 11.446], [0.102, 6.322, 4.747], [13.595, 4.161, 1.658], [4.191, 2.035, 4.546], [9.691, 6.665, 5.494], [4.984, 6.793, 0.207], [12.831, 10.424, 11.446]]}}, "run_times": ["melt and quench on a learned NEP in LAMMPS, and an anneal on PET-MAD-S 1.6, 6 runs (100 atoms): 702 to 787 s each on 4 vCPUs (Intel Xeon).", "r²SCAN+rVV10 relaxation in VASP, 6 runs (100 atoms): 782 to 2,521 s each on 16 vCPUs (AMD EPYC, Intel Xeon).", "r²SCAN response to a field in VASP, 3 runs (100 atoms): 1,576 to 1,859 s each on 16 vCPUs (AMD EPYC, Intel Xeon).", "r²SCAN+rVV10 force constants in VASP, 3 runs (100 atoms): 444 to 662 s each on 16 vCPUs (Intel Xeon).", "r²SCAN+rVV10 elastic constants in VASP, 5 runs (100 atoms): 846 to 1,295 s each on 16 vCPUs (AMD EPYC, Intel Xeon).", "HSE06 levels in VASP, 4 runs (100 atoms): 185 to 1,185 s each on 16 vCPUs (AMD EPYC, Intel Xeon).", "r²SCAN optical spectrum in VASP, 4 runs (100 atoms): 436 to 627 s each on 16 vCPUs (AMD EPYC, Intel Xeon).", "r²SCAN response to a field in VASP, with no result: 81 s on 16 vCPUs (Intel Xeon).", "r²SCAN+rVV10 elastic constants in VASP, with no result: 908 s on 16 vCPUs (AMD EPYC)."]}